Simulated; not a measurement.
{"formula": "YMg11Al", "space_group": "C2/m", "property": "orbital make-up of the electronic states", "method": {"name": "r²SCAN, with Löwdin's projections of the states", "program": "our DFT code", "known_error": "In our tests on 61 crystals, our DFT code and VASP agreed within 0.05 eV on a centre and 1 point on a share nine times in ten, but another choice of orbitals often changes a share by 10 to 60% of itself, and typically moves a centre by 0.1 eV, or by 0.3 for an early metal's d and 0.7 for a metal's p."}, "notes": ["Our DFT code projects the states on free atoms' orbitals, made orthogonal by Löwdin's method, and our own script averages over energy, so counts and shares are approximate.", "A shell's centre is the mean energy of the middle 80% of its filled states, over all its element's atoms, and its marks are the means around their 10% and 90% points. Its count includes its share of the bonds, so a formally empty shell has one too.", "Energies are from the Fermi level, and states are counted down to −17 eV. A shell may have gaps between its marks, so its centre is a mean and needn't be a level. Weight in a distant band can pull a mark far out, and the centre too.", "Densities of states are of both spins, and are converged to about 5%, except beside narrow peaks and in dips. Those at the Fermi level are averaged over about 0.1 eV, so beside a steep edge they take in its tail.", "The d shell of Y is wide enough to take in part of the neighbours' states, so its weight in the filled states and at the Fermi level can be too high."], "caution": "Some of these results are doubtful; see the notes after them.", "values": {"filled_shells": {"Y 4d": {"electrons_per_atom": 2.7, "centre_eV": -1.24, "lower_mark_eV": -3.5, "upper_mark_eV": -0.2}, "Al 3p": {"electrons_per_atom": 3.7, "centre_eV": -2.63, "lower_mark_eV": -4.9, "upper_mark_eV": -0.8}}, "states_at_the_fermi_level_per_eV_per_atom": 0.35, "mean_states_per_eV_per_atom_in_ranges_from_the_fermi_level": {"−1.5 to 0 eV": 0.44, "−0.3 to 0 eV": 0.36, "0 to 0.3 eV": 0.37, "0 to 1.5 eV": 0.48}, "shares_at_the_fermi_level_percent": {"Y 4d": 24, "Al 3p": 8, "the rest": 68}, "states_at_the_fermi_level_per_eV_per_atom_of_its_element": {"Y 4d": 1.08, "Al 3p": 0.36}}, "structure": {"cell": {"a": 5.784, "b": 14.395, "c": 7.663, "beta": 111.57}, "sites": [["Y", "2a", 0, 0, 0], ["Mg", "2c", 0, 0, 0.5], ["Mg", "4e", 0.25, 0.25, 0], ["Mg", "8j", 0.1041, 0.3957, 0.2139], ["Mg", "8j", 0.1797, 0.1735, 0.3552], ["Al", "2d", 0, 0.5, 0.5]], "relaxed_in": "r²SCAN", "starting_structure": "a calculated one from the Alexandria database"}, "ground_state": {"method": "r²SCAN", "program": "our DFT code", "energy_above_hull_meV_per_atom": 44, "magnetic_order": "none"}, "notes_on_the_results": {"notes": ["Within 1.5 eV of the Fermi level the density of states, per eV and atom and averaged over about 0.1 eV, is highest (0.69) at +1.30 eV. Within 1.5 eV of the Fermi level it is lowest (0.35) at the Fermi level.", "The rest of the states lies in shells that aren't named, such as most elements' outer s, or in no orbital, as between the atoms. At the Fermi level it is so large that the named shells are a poor description. Most metals' empty p shells aren't projected on, so their neighbours' counts and shares take in part of that weight."]}, "run_times": {"this_property": ["Our DFT code, r²SCAN single point with density of states (13 atoms, 245 k-points, 1,521-point k-mesh for the density of states): 45 s on 16 vCPUs (AMD EPYC)."]}}